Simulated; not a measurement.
{"formula": "Bi4TeS5", "space_group": "C2/m", "property": "large polarons", "method": {"name": "r²SCAN+rVV10, by Fröhlich's model and Feynman's solution of it, from the band masses, the Born charges and the vibrations at Γ, with the response to a field in r²SCAN", "program": "dft", "known_error": "In our tests on six simple semiconductors and halides, the electrons' coupling lay within 20% of the value that follows from measurements in five (listed by Devreese, arXiv:cond-mat/0004497) and was half of it in CuCl (whose measured phonon we took from memory), and holes, edges of d or f bands and compounds of Pb, Bi or Po weren't tested."}, "notes": ["Spin–orbit coupling is left out. Where an edge is made of the levels of Bi or Te, other than s levels, it can change that carrier's mass severalfold, and the other values change with the mass.", "Masses are in electron masses, at the polar phonons' energy from each band edge, and α is the Fröhlich coupling. The model leaves out short-range forces, which can trap a carrier whatever its α.", "Here k is in the reciprocal vectors of the cell that is given.", "The remaining notes are on the crystal's structure and ground state.", "The ground state's two gaps alone don't show whether spin–orbit coupling has inverted the bands.", "Without spin–orbit coupling, the gap in r²SCAN+rVV10 of a compound of Pb, Bi or Po can be far wider than the real one, as it is in PbTe and Bi₂Te₃.", "With spin–orbit coupling a gap in r²SCAN+rVV10 is usually too narrow, unless the bands are inverted, so it needn't be nearer the real one than the gap without."], "caution": "Some of these results are doubtful; see the notes after them.", "values": {"electron_frohlich_coupling": null, "electron_polaron_binding_meV": null, "electron_polaron_mass_m_e": null, "hole_frohlich_coupling": null, "hole_polaron_binding_meV": null, "hole_polaron_mass_m_e": null, "mean_longitudinal_polar_phonon_meV": null}, "structure": {"cell": {"a": 17.809, "b": 4.118, "c": 8.388, "beta": 105.87}, "sites": [["Bi", "4i", 0.186, 0, 0.1182], ["Bi", "4i", 0.4797, 0, 0.7108], ["Te", "2a", 0, 0, 0], ["S", "2c", 0, 0, 0.5], ["S", "4i", 0.338, 0, 0.1209], ["S", "4i", 0.3309, 0, 0.6523]], "relaxed_in": "r²SCAN+rVV10", "starting_structure": "a calculated one from the Alexandria database"}, "ground_state": {"method": "r²SCAN+rVV10", "program": "dft", "energy_above_hull_meV_per_atom": 134, "magnetic_order": "none"}, "notes_on_the_results": {"notes": ["A polar vibration is so soft that the coupling depends on small errors in the forces. The lowest polar one lies at 11 cm⁻¹, and its kinetic energy is 49% S and 42% Bi. Adding (2.5 meV)² to the square of each vibration's energy changes the coupling by more than our limit of 8%.", "ε∞ is 17.42 and ε₀ is too large to be sure of, and 1/ε∞ − 1/ε₀, as a mean over directions, is 0.0559. The longitudinal polar modes that screen most lie between 8 and 33 meV. One mean stands for them only roughly. Of all this, only ε∞ counts as a value.", "Electrons, at Γ: the conductivity mass is 0.16, and α uses ⟨√m⟩² = 0.20. Summed over the polar modes, α is 0.73, and with a mean phonon of 20 meV the length √(ħ/2mω) is 30.9 Å. The polaron is bound by 14.5 meV, and its mass is 0.19. With the band's anisotropy, the coupling is taken to add to the polaron's mass as α = 0.96 would in a round band. By direction and band, the masses run from about 0.091 to 1.4 or more, so one mass stands for them only roughly. None of these numbers for the electrons counts as a value, since they rest on that soft vibration, and since in r²SCAN+rVV10 another valley at the zone-boundary point k = (0.5, 0.5, 0), or a flat stretch of the band, lies within 0.05 eV of their edge, and the model leaves that out.", "Holes, at the zone-boundary point k = (1, 0, 0): the conductivity mass is 0.36, and α uses ⟨√m⟩² = 0.72. Summed over the polar modes, α is 1.26, and with a mean phonon of 20 meV the length √(ħ/2mω) is 16.3 Å. The polaron is bound by 25.7 meV, and its mass is 0.52. With the band's anisotropy, the coupling is taken to add to the polaron's mass as α = 1.92 would in a round band. By direction and band, the masses run from about 0.15 to 4.7 or more, so one mass stands for them only roughly. None of these numbers for the holes counts as a value, since they rest on that soft vibration, and since in r²SCAN+rVV10 another valley at a point near k = (1, 0.14, 0), or a flat stretch of the band, lies within 0.05 eV of their edge, and the model leaves that out.", "The lowest vibration at Γ, at 11 cm⁻¹, is too near zero to tell whether the crystal would distort.", "With so narrow a calculated gap, ε∞ and a light band's mass can be far off, and the polarons' values with them."]}, "run_times": {"this_property": ["r²SCAN+rVV10 finite-difference Γ-point phonons with their ground state, 2 runs (10 atoms): 94 s (96 k-points) and 10 min (288 k-points) on 16 vCPUs.", "r²SCAN DFPT permittivity and Born charges with their ground state (10 atoms, 96 k-points, 768-point k-mesh for the density and further k-points of its own for the field's response): 5.5 min on 16 vCPUs (AMD EPYC).", "r²SCAN+rVV10 single point with band energies, 7 runs (10 atoms, 96 k-points): from 4 s (bands at 22 k-points) to 14 s (bands at 105 k-points) on 16 vCPUs (AMD EPYC), summing to 57 s.", "r²SCAN+rVV10 single point with band energies (10 atoms, 96 k-points, bands at 1 k-point): 13 s on 4 vCPUs (AMD EPYC).", "Together these used 4.9 vCPU-hours."]}}